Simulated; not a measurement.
{"formula": "Y3FeSi3", "space_group": "C2/m", "property": "electric field gradients and quadrupole couplings", "method": {"name": "r²SCAN", "program": "dft", "known_error": "In our tests on 74 crystals, none a known magnet or with a U, 83 quadrupole couplings lay typically 10% from the measured ones, but small ones can be far off, and in four salts with nearly degenerate d orbitals Fe's Mössbauer splittings were mostly 1.6 to 3 times too large."}, "notes": ["The gradients are for atoms at rest. Vzz is the tensor's principal value of largest size. A site's number counts its element's sites in the structure's order.", "The gradients are those of the magnetic state, whose order, uneven filling of the orbitals or slight distortion can give a site a gradient or an asymmetry that the structure's symmetry forbids. Where it makes a site's atoms differ, the largest is given.", "The remaining notes are on the crystal's structure and ground state.", "r²SCAN puts the magnetic metals Cr, Fe and Co too low in energy beside many of their compounds, so one that has been made can seem unstable, most of all where that element is among its competing phases.", "r²SCAN can give a metal moments that are too large, or that the real one lacks, and can choose the wrong order."], "caution": "Some of these results are doubtful; see the notes after them.", "values": {"sites": {"Y1": {"Vzz_1e21_V_per_m2": -1.69, "asymmetry": 0.2}, "Y2": {"Vzz_1e21_V_per_m2": -1.84, "asymmetry": 0.54}, "Y3": {"Vzz_1e21_V_per_m2": -2.21, "asymmetry": 0.14}, "Fe": {"Vzz_1e21_V_per_m2": -2.77, "asymmetry": 0.53, "Vzz_axis": "at 78° to its shortest bond (to Si)"}, "Si1": {"Vzz_1e21_V_per_m2": 3.73, "asymmetry": 0.3}, "Si2": {"Vzz_1e21_V_per_m2": -3.0, "asymmetry": 0.37}, "Si3": {"Vzz_1e21_V_per_m2": 3.14, "asymmetry": 0.3}}}, "structure": {"cell": {"a": 10.549, "b": 4.2, "c": 13.608, "beta": 110.87}, "sites": [["Y", "4i", 0.0253, 0, 0.3787], ["Y", "4i", 0.1021, 0, 0.9212], ["Y", "4i", 0.2471, 0, 0.2273], ["Fe", "4i", 0.2553, 0, 0.59], ["Si", "4i", 0.359, 0, 0.4565], ["Si", "4i", 0.3877, 0, 0.9245], ["Si", "4i", 0.4499, 0, 0.7628]], "relaxed_in": "r²SCAN", "starting_structure": "a calculated one from the Alexandria database"}, "ground_state": {"method": "r²SCAN", "program": "dft", "energy_above_hull_meV_per_atom": 18, "magnetic_order": "antiferromagnetic"}, "notes_on_the_results": {"notes": ["By Löwdin's projections, Fe's d orbitals hold 6.78 electrons, and dxy + dx²−y² − (dxz + dyz)/2 − dz² is −0.10, with z along the axis of Vzz. These counts move charge from anions to cations, so they compare only between sites with like neighbours, and to about 0.03 electron. A positive imbalance makes Vzz more positive, but uneven p orbitals, which aren't counted, often outweigh it.", "At Y1, Y2, Y3, Si1, Si2 and Si3, a coarser mesh of k-points may change the gradient by up to a quarter, or by 0.04 × 10²¹ V/m² where it is small.", "The remaining notes are on the crystal's structure and ground state.", "In its magnetic order, a distortion shifts atoms by up to 0.02 Å, which is averaged out in the structure that is given."]}, "run_times": {"this_property": ["r²SCAN single point with electric field gradients, 2 runs (28 atoms, spin-polarised): 2.5 min (120 k-points) and 3.8 min (192 k-points) on 16 vCPUs (AMD EPYC).", "r²SCAN single point (28 atoms, 192 k-points, spin-polarised): 4.2 min on 16 vCPUs (AMD EPYC).", "Together these used 2.8 vCPU-hours."]}}